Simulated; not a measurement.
{"formula": "Na2RuTeO6", "space_group": "R3", "property": "orbital make-up of the electronic states", "method": {"name": "r²SCAN, with Löwdin's projections of the states", "program": "our DFT code", "known_error": "In our tests on 61 crystals, our DFT code and VASP agreed within 0.05 eV on a centre and 1 point on a share nine times in ten, but another choice of orbitals often changes a share by 10 to 60% of itself, and typically moves a centre by 0.1 eV, or by 0.3 for an early metal's d and 0.7 for a metal's p."}, "notes": ["Our DFT code projects the states on free atoms' orbitals, made orthogonal by Löwdin's method, and our own script averages over energy, so counts and shares are approximate.", "A shell's centre is the mean energy of the middle 80% of its filled states, over all its element's atoms, and its marks are the means around their 10% and 90% points. Its count includes its share of the bonds, so a formally empty shell has one too.", "What a shell has below the lowest energy that is counted, as in the 2s bands of N, O and F, is left out, so its count can be short.", "Energies are from the valence-band top, and states are counted down to −12 eV, or −17 for Te 5s. A shell may have gaps between its marks, so its centre is a mean and needn't be a level. Weight in a distant band can pull a mark far out, and the centre too.", "The shares of the highest filled and the lowest empty state are means over any states that are degenerate with them. Those within 0.3 eV can differ, since a flatter band nearby can outweigh that state.", "The rest of the states lies in shells that aren't named, such as most elements' outer s, or in no orbital, as between the atoms. Most metals' empty p shells aren't projected on, so their neighbours' counts and shares take in part of that weight.", "These states are calculated without spin–orbit coupling, which would split Te 5p.", "The remaining notes are on the crystal's structure and ground state.", "The magnetic orders were compared without spin–orbit coupling, which is strong on Ru, and can change which is lowest.", "r²SCAN can choose the wrong magnetic order, or give one to a crystal that really has none."], "caution": "The crystal's structure or ground state is in some doubt; see the notes after the results.", "structure": {"cell": {"a": 5.27, "c": 15.741}, "sites": [["Na", "3a", 0, 0, 0], ["Na", "3a", 0, 0, 0.2798], ["Ru", "3a", 0, 0, 0.4748], ["Te", "3a", 0, 0, 0.8008], ["O", "9b", 0.0004, 0.3855, 0.0677], ["O", "9b", 0.0582, 0.7106, 0.5412]], "relaxed_in": "r²SCAN", "starting_structure": "a calculated one, made by putting other elements into a structure from the Materials Project or the Crystallography Open Database and relaxing it with the learned potential PET-OMat"}, "values": {"filled_shells": {"Ru 4d": {"electrons_per_atom": 5.8, "centre_eV": -3.73, "lower_mark_eV": -7.1, "upper_mark_eV": -0.5}, "Te 5s": {"electrons_per_atom": 0.8, "centre_eV": -10.74, "lower_mark_eV": -11.1, "upper_mark_eV": -5.5}, "Te 5p": {"electrons_per_atom": 1.3, "centre_eV": -6.94, "lower_mark_eV": -7.6, "upper_mark_eV": -4.2}, "O 2p": {"electrons_per_atom": 5.0, "centre_eV": -4.18, "lower_mark_eV": -7.1, "upper_mark_eV": -2.3}}, "shares_within_0.3_eV_of_the_valence_band_top_percent": {"Ru 4d": 66, "O 2p": 28, "Te 5s": 2, "Te 5p": 1, "the rest": 2}, "shares_within_0.3_eV_of_the_conduction_band_bottom_percent": {"Ru 4d": 68, "O 2p": 27, "Te 5p": 1, "Te 5s": 1, "the rest": 2}, "shares_of_the_highest_filled_state_percent": {"Ru 4d": 68, "O 2p": 28, "Te 5p": 1, "the rest": 2}, "shares_of_the_lowest_empty_state_percent": {"Ru 4d": 66, "O 2p": 26, "Te 5s": 3, "the rest": 4}, "other_spins_edge_below_the_valence_band_top_eV": 0.67, "other_spins_edge_above_the_conduction_band_bottom_eV": 1.43, "top_and_bottom_have_opposite_spins": false}, "ground_state": {"method": "r²SCAN", "program": "our DFT code", "energy_above_hull_meV_per_atom": 0, "magnetic_order": "ferromagnetic", "kind_of_order_is_decided_in_this_method": false}, "notes_on_the_results": {"notes": ["The remaining notes are on the crystal's structure and ground state.", "The magnetic order is undecided, since the lowest states are too close to rank with confidence.", "Without a U, the gap in r²SCAN of a compound with moments on an open d shell can be several times too narrow."]}, "run_times": {"this_property": ["Our DFT code, r²SCAN single point with density of states (10 atoms, 7×7×7 k-mesh, 13×13×13 k-mesh for the density of states, spin-polarised): 83 s on 16 vCPUs (Intel Xeon)."]}}